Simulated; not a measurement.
{"formula": "TiFe4Au", "space_group": "F-43m", "property": "electric field gradients and quadrupole couplings", "method": {"name": "r²SCAN", "program": "dft", "known_error": "In our tests on 74 crystals, none a known magnet or with a U, 83 quadrupole couplings lay typically 10% from the measured ones, but small ones can be far off, and in four salts with nearly degenerate d orbitals Fe's Mössbauer splittings were mostly 1.6 to 3 times too large."}, "notes": ["The gradients are for atoms at rest. Vzz is the tensor's principal value of largest size.", "Spin–orbit coupling is left out, which can move the gradients at and beside Au. In our tests it moved some heavy elements' by next to nothing, and Bi's in Bi₂Se₃ by over half.", "The gradients are those of the magnetic state, whose order, uneven filling of the orbitals or slight distortion can give a site a gradient or an asymmetry that the structure's symmetry forbids. Where it makes a site's atoms differ, the largest is given.", "The remaining notes are on the crystal's structure and ground state.", "r²SCAN puts the magnetic metals Cr, Fe and Co too low in energy beside many of their compounds, so one that has been made can seem unstable, most of all where that element is among its competing phases.", "r²SCAN can give a metal moments that are too large, or that the real one lacks, and can choose the wrong order."], "structure": {"cell": {"a": 6.859}, "sites": [["Ti", "4a", 0, 0, 0], ["Fe", "16e", 0.6263, 0.6263, 0.6263], ["Au", "4c", 0.25, 0.25, 0.25]], "relaxed_in": "r²SCAN", "starting_structure": "a calculated one from the Alexandria database"}, "values": {"sites": {"Ti": {"Vzz_1e21_V_per_m2": 0.0}, "Fe": {"Vzz_1e21_V_per_m2": -7.64, "asymmetry": 0.0, "Vzz_axis": "along ⟨111⟩"}, "Au": {"Vzz_1e21_V_per_m2": 0.0}}}, "ground_state": {"method": "r²SCAN", "program": "dft", "energy_above_hull_meV_per_atom": 69, "magnetic_order": "ferrimagnetic"}, "notes_on_the_results": {"notes": ["Among the atoms of Fe, Vzz lies along 4 different directions.", "By Löwdin's projections, Fe's d orbitals hold 6.79 electrons, and dxy + dx²−y² − (dxz + dyz)/2 − dz² is −0.11, with z along the axis of Vzz. These counts move charge from anions to cations, so they compare only between sites with like neighbours, and to about 0.03 electron. A positive imbalance makes Vzz more positive, but uneven p orbitals, which aren't counted, often outweigh it."]}, "run_times": {"this_property": ["r²SCAN single point with electric field gradients (6 atoms, 17×17×17 k-mesh, spin-polarised): 34 s on 16 vCPUs (AMD EPYC).", "r²SCAN single point with electric field gradients (6 atoms, 13×13×13 k-mesh, spin-polarised): 93 s on 4 vCPUs (AMD EPYC).", "r²SCAN single point (6 atoms, 10×10×10 k-mesh, spin-polarised): 50 s on 4 vCPUs (AMD EPYC).", "Together these used 19 vCPU-minutes."]}}